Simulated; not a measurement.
{"formula": "Y8BSe4S3", "space_group": "R-3m", "property": "optical response and colour of a metal", "method": {"name": "r²SCAN", "program": "dft", "known_error": "In our tests on 21 metals, its reflectance near 633 nm missed the measured one by 4 percentage points in the median, but by 19 to 28 in copper, TiN and AuAl₂, and in an earlier test by 38 in VN."}, "notes": ["The spectrum is that of independent particles, without local fields or spin–orbit coupling. The free electrons' damping isn't calculated, but taken as 0.1 eV. The transitions between bands are smeared by 0.1 eV, and their lifetimes, which would smooth peaks and dips, are left out.", "A reflectance is a flat surface's at normal incidence, and the colour is that of its mirror reflection in daylight. They and ε are means over polarisations. The film is free-standing and has that mean ε, and the sunlight is AM1.5G. The sphere is far smaller than the wavelength, and a value for a range is a mean over photon energy.", "The lowest plasmon is taken as the first energy at which ε₁ rises through zero with an ε₂ under 2, or under 5 if that zero is sharp. The strongest peak of energy loss can lie far higher. Over 8 eV ε₁ often grazes zero, so the plasmon can be many eV wide, and another zero could have counted. Its energy hasn't been tested against measurement."], "values": {"unscreened_plasma_energy_of_free_electrons_eV": 2.84, "least_unscreened_plasma_energy_over_polarisations_eV": 2.4, "polarisation_of_plasmon_and_onset": "across c", "lowest_plasmon_eV": 17.14, "interband_onset_eV": null, "reflectance_percent": {"450 nm": 16, "550 nm": 31, "633 nm": 46, "650 nm": 47}, "permittivity_at_633_nm": {"ε1": -2.4, "ε2": 6.0}, "interband_ε2": {"0.5 eV": 55, "0.75 eV": 22, "1 eV": 11, "1.25 eV": 9.7, "1.5 eV": 9.6, "2 eV": 5.4, "3 eV": 3.1, "5 eV": 6.2}, "plasmonic_quality_−ε1/ε2_at_633_nm": 0.4, "colour_CIELAB": {"L*": 64, "a*": 8, "b*": 26, "C*": 27}, "sunlight_absorbed_by_an_opaque_piece_percent": 52, "daylight_through_a_10_nm_film_percent": 63, "width_of_hyperbolic_range_eV": 0.0, "absorption_of_a_small_sphere_in_water_um2_per_um3": {"400 to 700 nm": 29, "700 to 1350 nm": 13}, "mean_interband_ε2_from_800_to_2500_nm": 18}, "structure": {"cell": {"a": 7.921, "c": 19.849}, "sites": [["Y", "6c", 0, 0, 0.2571], ["Y", "18h", 0.1563, 0.8437, 0.0733], ["B", "3a", 0, 0, 0], ["Se", "3b", 0, 0, 0.5], ["Se", "9d", 0.5, 0, 0.5], ["S", "9e", 0.5, 0, 0]], "relaxed_in": "r²SCAN", "starting_structure": "a calculated one from the Alexandria database"}, "ground_state": {"method": "r²SCAN", "program": "dft", "energy_above_hull_meV_per_atom": 0, "magnetic_order": "none"}, "notes_on_the_results": {"notes": ["The free electrons' plasma energy is 2.84 eV (3.0 across c and 2.4 along c). The plasmon is given for light polarised across c, where the crystal conducts best. That polarisation's ε₁ first rises through zero at 2.35 eV, but with an ε₂ of 3.5 that is too damped to count as a plasmon. With such a loss a zero counts only if its width is under a fifth of its energy, and this one's width is 2.05 eV. The lowest zero that is sharp, or has little loss, is the plasmon at 17.14 eV.", "Up to 8 eV, the mean ε₂ of the transitions between bands has a local peak of 8.5 at 5.5 eV. For light polarised across c, the ε₂ of the transitions between bands is already over 1 at 0.3 eV, the lowest energy that is looked at, so no onset is given. A clear window, in which it stays under 1 just above the plasmon, is looked for only where the plasmon lies under 5 eV.", "At 633 nm, depending on the polarisation, it reflects 48% across c and 43% along c, a contrast of 4 points by the unrounded values.", "Between 0.5 and 5 eV, a small sphere of it in water absorbs with its most prominent peak at 2.05 eV, where its cross-section for each volume is 42 μm² per μm³ and ε is −2.1 + 4.0i for the polarisation that absorbs most. The sphere's plasmon needs ε₁ near −3.5 and a small ε₂.", "From 0.99 eV to 1.43 eV, ε₁ is negative for one polarisation and positive for another, and that is the widest of several such stretches. But to count as hyperbolic it has to be larger in size than ε₂ in both, and no such range is 0.05 eV wide. Within that stretch it comes nearest at 1.17 eV, where ε is −15 + 9.0i across c and 9.3 + 9.7i along c."]}, "run_times": {"this_property": ["r²SCAN single point with independent-particle optics (16 atoms, 6×6×6 k-mesh, 229 bands, k·p interpolation between the k-points): 2.7 min on 4 vCPUs (AMD EPYC)."]}}